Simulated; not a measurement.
{"formula": "C15H17N5S2", "space_group": "P-1", "property": "refractive index and optical absorption", "method": {"name": "r²SCAN+rVV10 by independent particles, moved to HSE06's gap, without excitons, local fields, phonons or spin–orbit coupling", "program": "dft", "known_error": "In our tests on three crystals of molecules or rare-gas atoms the refractive index was 6 to 9% too high, partly because their relaxed cells are denser than the measured ones."}, "notes": ["Local fields, which are strong in a molecule or a molecular ion, would lower the index most along its bonds, and can halve the birefringence.", "The onsets rest on HSE06's gap, which is too narrow in such crystals, and leave out excitons, which lower a real edge and so take back much of that error, or reverse it. In our two tests, that gap lay 0.3 and 0.4 eV above the measured edge of absorption.", "Coordinates of k are in the reciprocal axes of the conventional cell.", "The remaining notes are on the crystal's structure and ground state.", "In a crystal of molecules, the gap in r²SCAN+rVV10 was typically 35 to 45% narrower than by G₀W₀ in our tests."], "values": {"refractive_index_at_long_wavelengths": 1.86, "electronic_permittivity": 3.45, "refractive_index_at_589_nm": 1.93, "refractive_index_at_589_nm_by_polarisation": {"at 17° from a": 1.73, "at 19° from c": 1.98, "at 46° from b": 2.06}, "birefringence_at_long_wavelengths": 0.275, "birefringence_at_589_nm": 0.334, "abbe_number": 14, "onset_of_direct_absorption_at_1_per_μm_eV": 2.98, "onset_above_band_gap_eV": 0.05, "onset_of_direct_absorption_at_10_per_μm_eV": 3.65, "direct_absorption_at_589_nm_per_μm": 0, "efficiency_of_an_ideal_solar_cell_0.5_μm_thick_by_direct_absorption_percent": 4.0}, "structure": {"cell": {"a": 7.6, "b": 8.24, "c": 13.8, "alpha": 73.65, "beta": 81.55, "gamma": 63.84}, "sites": [["C", "2i", 0.0153, 0.2291, 0.475], ["C", "2i", 0.0233, 0.279, 0.7254], ["C", "2i", 0.0399, 0.6962, 0.3766], ["C", "2i", 0.1231, 0.1343, 0.3938], ["C", "2i", 0.1788, 0.227, 0.9418], ["C", "2i", 0.2109, 0.5623, 0.4225], ["C", "2i", 0.2605, 0.3236, 0.0785], ["C", "2i", 0.3139, 0.858, 0.063], ["C", "2i", 0.3143, 1.0022, 0.0992], ["C", "2i", 0.3793, 0.7063, 0.7224], ["C", "2i", 0.3703, 0.6796, 0.1238], ["C", "2i", 0.3769, 0.4231, 0.3822], ["C", "2i", 0.3756, 0.9564, 0.1989], ["C", "2i", 0.4242, 0.639, 0.2228], ["C", "2i", 0.4279, 0.7781, 0.2597], ["H", "2i", 0.0132, 0.1559, 0.7778], ["H", "2i", 0.0302, 0.1059, 0.3537], ["H", "2i", 0.0355, 0.2219, 0.9481], ["H", "2i", 0.0649, 0.5998, 0.2442], ["H", "2i", 0.1766, 0.2568, 0.721], ["H", "2i", 0.1509, 0.3557, 0.14], ["H", "2i", 0.1632, 0.3669, 0.9024], ["H", "2i", 0.2473, 0.0051, 0.4255], ["H", "2i", 0.1805, 0.2235, 0.3375], ["H", "2i", 0.2272, 0.4488, 0.0172], ["H", "2i", 0.2769, 0.1323, 0.8959], ["H", "2i", 0.2705, 0.8847, -0.0132], ["H", "2i", 0.2871, 0.9678, 0.6125], ["H", "2i", 0.3703, 0.571, 0.0943], ["H", "2i", 0.3825, 0.0611, 0.229], ["H", "2i", 0.4055, 0.2835, 0.1063], ["H", "2i", 0.4709, 0.7474, 0.3367], ["N", "2i", 0.0836, 0.1879, 0.5647], ["N", "2i", 0.2599, 0.1784, 0.0398], ["N", "2i", 0.3886, 0.8296, 0.6353], ["N", "2i", 0.466, 0.2475, 0.4299], ["N", "2i", 0.4658, 0.4594, 0.2886], ["S", "2i", 0.2162, 0.7448, 0.8183], ["S", "2i", 0.2115, 0.5847, 0.5431]], "relaxed_in": "r²SCAN+rVV10", "starting_structure": "a measured one from the Crystallography Open Database"}, "ground_state": {"method": "r²SCAN+rVV10", "program": "dft", "energy_above_hull_meV_per_atom": 202, "magnetic_order": "none"}, "notes_on_the_results": {"notes": ["Every transition is moved up by 0.74 eV, which makes the least direct gap 2.96 eV, as in HSE06. The band gap in HSE06 is 2.93 eV, and without phonons nothing is absorbed between the two.", "The transition across r²SCAN+rVV10's least direct gap, at the zone-boundary point k = (0.5, 0, 0.5), is forbidden or nearly so: its Kane energy 2|p|²/m is under 0.01 eV. The first transition at that point whose mean Kane energy is 1 eV or more lies 1.70 eV higher.", "Some polarisation reaches 1 per μm at 2.96 eV, and at 3.90 eV all of them do, a spread of 0.94 eV. The first polarisation lies at 40° from c and the last at 38° from a, 71° apart. In between, the strongest absorption falls back to 0.06 per μm, at 3.54 eV.", "Up to 10 eV, the mean ε₂, smoothed by 0.1 eV, has 5 peaks, of which the lowest in energy and the most prominent are 2.3 at 4.2 eV, 3.9 at 4.9 eV, 2.2 at 6.0 eV and 3.0 at 6.9 eV.", "Sunlight (AM1.5G) offers 2.3 mA/cm² above the band gap of 2.93 eV, of which a film 500 nm thick on a mirror, with no reflection at its front, absorbs 1.6. With only the radiative loss of a perfect absorber with that gap, a film's efficiency would be 4.0%."]}, "run_times": {"this_property": ["HSE06 single point with band energies (78 atoms, 12 k-points, bands at 7 k-points): 63 s on 32 vCPUs (Intel Xeon).", "r²SCAN+rVV10 single point with independent-particle optics (78 atoms, 24 k-points, 12-point k-mesh for the optics, 297 bands, k·p interpolation between the k-points): 44 s on 16 vCPUs (AMD EPYC).", "r²SCAN+rVV10 single point with independent-particle optics (78 atoms, 24 k-points, 1 k-point for the optics, 100 empty bands): 32 s on 16 vCPUs (AMD EPYC).", "Together these used 54 vCPU-minutes."]}}